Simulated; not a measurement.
{"formula": "Cs2Fe2Br7", "space_group": "Cm", "property": "magnetic ground state among collinear orders", "method": {"name": "r²SCAN+U+rVV10 (U = 2.5 eV on Fe)", "program": "dft", "known_error": "On oxides and halides with a U in our tests, it told rightly whether a magnet has a net moment or is an antiferromagnet in 158 of 184, missed measured ordered moments by 0.3 μB on average, and gave an order to 10 of 11 that really have none. Its competing phases and elements may have used any of our builds. Put on one zero, their energies agreed within 0.13 meV per atom in nine of ten, but about one magnetic run in fifty ended in another state."}, "notes": ["The moments are spins alone, and a site's is that within a sphere whose radius is about 0.4 of its atom's shortest bond.", "A label such as Fe1 counts that element's sites, in the structure's order.", "In our tests on five chlorides and bromides, the gap in r²SCAN with a U was up to 1.5 eV too narrow.", "With a U, an order of the d orbitals can distort a crystal far more than it really does."], "caution": "Some of these results are doubtful; see the notes after them.", "values": {"magnetic_order": "antiferromagnetic", "kind_of_order_is_decided_in_this_method": true, "net_moment_μB_per_formula_unit": 0.0, "site_moments_μB": {"Fe1": [3.54, -3.54], "Fe2": [3.86, -3.86], "Br2": [0.12, -0.12], "Br1": [0.07, -0.07], "Br3": [0.14, -0.14], "Br4": [0.05, -0.05], "Br5": [0.13, -0.13]}, "list_of_orders": [{"order": "the ground state's order (spins opposed in none of the Fe1–Fe2 pairs at 5.36 Å, all at 5.54 Å, all of the Fe1–Fe1 pairs at 6.42 Å and none of the Fe1–Fe2 pairs at 6.45 Å)", "energy_meV_per_magnetic_atom": -1.5}, {"order": "spins opposed in none of the Fe1–Fe2 pairs at 5.36 Å, all at 5.54 Å, none of the Fe1–Fe1 pairs at 6.42 Å and half of the Fe1–Fe2 pairs at 6.45 Å", "energy_meV_per_magnetic_atom": -1.4}, {"order": "spins opposed in none of the Fe1–Fe2 pairs at 5.36 Å, all at 5.54 Å, all of the Fe1–Fe1 pairs at 6.42 Å and all of the Fe1–Fe2 pairs at 6.45 Å", "energy_meV_per_magnetic_atom": -1.3}, {"order": "parallel spins", "energy_meV_per_magnetic_atom": 0}, {"order": "spins opposed in all of the Fe1–Fe2 pairs at 5.36 Å, all at 5.54 Å, none of the Fe1–Fe1 pairs at 6.42 Å and all of the Fe1–Fe2 pairs at 6.45 Å", "energy_meV_per_magnetic_atom": 19.1}]}, "structure": {"cell": {"a": 12.222, "b": 12.498, "c": 6.419, "beta": 121.54}, "sites": [["Cs", "4b", 0, 0.2047, 0], ["Fe", "2a", 0.2304, 0, 0.6074], ["Fe", "2a", 0.721, 0, 0.3497], ["Br", "2a", 0.2581, 0, 0.2681], ["Br", "2a", 0.5013, 0, 0.0273], ["Br", "2a", 0.7347, 0, 0.7282], ["Br", "4b", 0.18, 0.1735, 0.6886], ["Br", "4b", 0.3159, 0.3421, 0.3172]], "relaxed_in": "r²SCAN+U+rVV10 (U = 2.5 eV on Fe)", "starting_structure": "a calculated one from the Alexandria database"}, "ground_state": {"method": "r²SCAN+U+rVV10", "program": "dft", "energy_above_hull_meV_per_atom": 86}, "notes_on_the_results": {"notes": ["By their coarse meshes of k-points, the list's energies can be several meV off.", "The crystal's relaxation moved far from the starting structure.", "The crystal's relaxation began in space group C2/m with 11 atoms in the primitive cell, and didn't keep that symmetry.", "Spins are parallel out to 5.36 Å, and opposed in all of the Fe1–Fe2 pairs at 5.54 Å and in all of the Fe1–Fe1 pairs at 6.42 Å. The pairs that Br bridges at over 140° are Fe–Br–Fe at 5.36 Å (177°), all parallel.", "This is the lowest state found from 34 collinear starts. The list's distances and energies, per Fe, are from rougher runs with fewer k-points, on one structure close to the final one. With the two compared states relaxed and with the full k-points, this state lies 1.3 meV per Fe below parallel spins. The list leaves out further states.", "Parallel spins end 181 meV per Fe lower from a later start than from their first one, which may come from another structure, other moments or another filling of the orbitals.", "The electrons with a U may settle in several states, and this is the lowest that a search found in this cell. The orbitals with a U have less symmetry than the starting structure, and the atoms were free to follow."]}}